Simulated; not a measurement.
{"title": "The residual resistivity of TaC (rock salt) with Al on sites of Ta, 12.0 for each 100 of all its sites, which is 24% of its Ta sites", "composition, at.%": {"Ta": 38.0, "C": 50.0, "Al": 12.0}, "the perfect crystal": "TaC (rock salt), Fm-3m (225)", "series": ["The residual resistivity of TaC (rock salt) with Al on sites of Ta", "The residual resistivity of TaC (rock salt) with defects, about 12 for each 100 of all the crystal's sites", "The residual resistivity of carbides with Al on sites of the other element, about 12 for each 100 of all the crystal's sites"], "method": "The Kubo–Greenwood formula, summed by our own script on the levels and velocities of plane-wave PAW DFT in VASP 6.6.1, in r²SCAN, PBEsol and LDA, all on structures that PBEsol relaxed at 520 eV on 2×2×2 k-points. Each method has one self-consistent run on each cell, on 8 other inequivalent k-points, at 400 eV, with a Gaussian smearing of 0.1 eV and the PBE PAW datasets C, Al and Ta. The runs have no spin, and no moments were tried. A periodic cell conducts perfectly by itself, so each one's conductivity, as a mean over directions, was summed with an added scattering rate η of 0.1 to 0.5 eV (a Lorentzian's half width), and fitted to 1/(ρ + aη) + cη. The result is the cells' mean ρ, and the extrapolation is our own. The atoms are at rest, so it leaves out phonons, as well as grain boundaries, surfaces, spin–orbit coupling and localisation beyond the cell.", "structures found by": "Three supercells of different shapes each had 104 Ta and 104 C sites. In each, 25 random Ta atoms were replaced by Al. Each cell was shaken and relaxed on the learned potential PET-MAD, and PBEsol then relaxed its atoms and its cell. The disorder is frozen in, and wasn't annealed. We didn't calculate whether the crystal would hold so much, or would hold it in this form, so a real film may instead have other defects, clusters or a second phase.", "our tests": "We compared about 680 of our results with about 3 defects for each 100 sites, in PBEsol, with the dilute limit by another method and program, which they needn't match exactly. In hosts with ample carriers, about 530 defects with no spin gave a median of 0.99 times that limit, with four fifths between 0.78 and 1.22 times, and all between 0.3 and 2.5. Another 70 weak scatterers, whose limit is under 5 µΩ·cm, gave 0.8 to 2.3 times, and 34 that were run with spin 0.2 to 1.9. In semimetals and other hosts with few carriers, 46 gave 0.1 to 3.3 times. That leaves out the cases that we call unresolved and ten whose guests lay in another place, and no larger amount was compared. The functionals share these errors, so their spread is no bound on them.", "lab check": "This method narrowly passed its lab check on crystals. r²SCAN (or PBEsol, for three with moments) was off by a factor of 1.32 on average, where our limit for passing is 1.35, against the measured residual resistivities of 21 crystals with 2 to 26% of vacancies or solutes. It gave 0.6 to 1.3 times the measured value, but 3.5 times for one nitride whose perfect crystal is unstable. It put in the right order all ten pairs that differ only in amount, and whose measured values differ by over 20%. None had interstitials or exchanged atoms, and none was of NiAl, TiN, Ru, Mo, Rh or Ir.", "results": {"r²SCAN": {"the residual resistivity, in µΩ·cm": 48.4, "the same from each cell alone, µΩ·cm": [45.9, 55.7, 43.5], "the same from η of 0.2 to 0.6 eV, µΩ·cm": 52.6, "the same for the perfect crystal, which should give zero, µΩ·cm": 0.1, "states at the Fermi level, per eV and atom": 0.23, "the perfect crystal's states there": 0.31}, "PBEsol": {"the residual resistivity, in µΩ·cm": 48.6, "the same from each cell alone, µΩ·cm": [45.1, 56.8, 43.8], "the same from η of 0.2 to 0.6 eV, µΩ·cm": 52.4, "the same for the perfect crystal, which should give zero, µΩ·cm": 0.1, "states at the Fermi level, per eV and atom": 0.25, "the perfect crystal's states there": 0.32}, "LDA": {"the residual resistivity, in µΩ·cm": 49.4, "the same from each cell alone, µΩ·cm": [45.9, 57.6, 44.8], "the same from η of 0.2 to 0.6 eV, µΩ·cm": 53.3, "the same for the perfect crystal, which should give zero, µΩ·cm": 0.1, "states at the Fermi level, per eV and atom": 0.25, "the perfect crystal's states there": 0.32}}, "the methods' range, as % of their mean": 2, "the resistivity over the number of defects for each 100 of all the sites, µΩ·cm": {"r²SCAN": 4.0, "PBEsol": 4.0, "LDA": 4.1}, "the relaxed cells, in PBEsol": {"density, g/cm³": 12.1, "the perfect crystal's density, g/cm³": 14.6, "swelling over the perfect crystal with as many sites, % by volume (unsure by 0.5 points or more)": -2.7, "the largest principal strain of any cell against the perfect crystal, at equal volumes, % (unsure by up to 2 points)": 0.1, "rms move of the atoms from their sites, Å": 0.04, "shortest and typical distance from an atom of the first element to the nearest of the second, Å": {"Al–Al": [2.94, 3.02], "Al–Ta": [2.99, 3.06], "Al–C": [2.09, 2.13], "Ta–Ta": [3.05, 3.09], "Ta–C": [2.14, 2.19], "C–C": [3.02, 3.05]}}, "the first cell": {"vectors, Å": [[6.604, -8.807, 6.608], [-11.006, -6.605, -0.001], [4.399, -6.602, -11.006]], "atoms, Å": [["C", -2.22, -17.6, -4.43], ["C", -2.2, -8.79, -8.81], ["C", 6.6, -15.38, -2.21], ["C", 8.77, -13.21, -2.22], ["C", -0.01, -17.61, -2.2], ["C", 2.16, -10.97, -6.6], ["C", 4.37, -8.81, -6.6], ["C", -4.4, -13.18, -6.6], ["C", -0.05, -15.4, -4.4], ["C", 2.24, -13.21, -4.37], ["C", 4.43, -11.03, -4.4], ["C", -4.38, -15.45, -4.4], ["C", 2.2, -15.39, -2.18], ["C", 4.4, -13.21, -2.19], ["C", 6.6, -11.03, -2.24], ["C", -2.2, -15.41, -2.24], ["C", -4.41, -8.8, -6.61], ["C", 4.39, -15.4, 0.03], ["C", 6.57, -13.21, -0.04], ["C", -2.2, -17.62, -0.01], ["C", -2.2, -11.01, -6.57], ["C", 0.02, -8.82, -6.61], ["C", 2.19, -6.63, -6.57], ["C", -6.55, -11.01, -6.61], ["C", -2.2, -13.23, -4.39], ["C", -0.03, -11.01, -4.43], ["C", 2.2, -8.78, -4.43], ["C", 4.36, -6.6, -4.4], ["C", -4.37, -11.01, -4.44], ["C", 0.04, -13.21, -2.17], ["C", 2.2, -11.04, -2.22], ["C", 4.4, -8.82, -2.2], ["C", -4.41, -13.2, -2.21], ["C", 0.04, -15.39, 0.0], ["C", 2.21, -13.23, -0.02], ["C", 4.41, -11.06, 0.01], ["C", -4.41, -15.42, 0.0], ["C", -4.37, -6.61, -4.44], ["C", 4.4, -13.25, 2.17], ["C", 6.61, -11.02, 2.25], ["C", -2.2, -15.41, 2.21], ["C", -2.2, -8.8, -4.41], ["C", 0.0, -6.6, -4.41], ["C", 2.2, -4.45, -4.41], ["C", -6.61, -8.8, -4.36], ["C", -2.21, -11.01, -2.25], ["C", 0.01, -8.82, -2.2], ["C", 2.2, -6.59, -2.25], ["C", -6.61, -10.96, -2.17], ["C", -2.15, -13.21, 0.0], ["C", 0.01, -11.05, 0.01], ["C", 2.21, -8.82, 0.0], ["C", 4.39, -6.54, 0.0], ["C", -4.44, -11.01, 0.0], ["C", 0.0, -13.22, 2.2], ["C", 2.21, -11.02, 2.25], ["C", 4.4, -8.8, 2.2], ["C", -4.41, -13.21, 2.21], ["C", -6.6, -6.6, -2.19], ["C", 2.18, -13.18, 4.39], ["C", 4.41, -11.02, 4.4], ["C", -4.4, -15.44, 4.42], ["C", -4.45, -8.81, -2.21], ["C", -2.21, -6.6, -2.25], ["C", 0.0, -4.36, -2.2], ["C", -8.82, -8.81, -2.18], ["C", -2.21, -8.81, -0.01], ["C", 0.01, -6.59, -0.01], ["C", 2.22, -4.38, 0.03], ["C", -6.63, -8.79, -0.02], ["C", -2.21, -11.01, 2.21], ["C", 0.01, -8.81, 2.21], ["C", 2.2, -6.57, 2.23], ["C", -6.63, -11.0, 2.22], ["C", -2.16, -13.21, 4.41], ["C", 0.04, -11.05, 4.41], ["C", 2.2, -8.84, 4.43], ["C", 4.4, -6.59, 4.45], ["C", -0.05, -17.62, -6.6], ["C", -6.6, -4.46, -0.03], ["C", 6.6, -17.57, -4.42], ["C", 8.77, -15.37, -4.39], ["C", -0.04, -19.82, -4.4], ["C", -4.44, -6.6, 0.0], ["C", -2.21, -4.4, 0.0], ["C", 0.03, -2.19, -0.02], ["C", -8.78, -6.63, 0.0], ["C", -4.42, -8.8, 2.2], ["C", -2.2, -6.6, 2.21], ["C", 0.04, -4.4, 2.21], ["C", -4.41, -15.43, -8.82], ["C", 2.2, -15.41, -6.59], ["C", 4.41, -13.2, -6.55], ["C", 6.62, -11.0, -6.62], ["C", -2.2, -15.42, -6.58], ["C", 2.2, -17.61, -4.4], ["C", 4.43, -15.37, -4.39], ["C", 6.59, -13.21, -4.38], ["C", -2.21, -13.21, -8.84], ["C", -0.01, -11.0, -8.77], ["C", 2.2, -8.8, -8.77], ["C", 4.4, -6.61, -8.81], ["C", -4.4, -11.01, -8.77], ["C", -0.01, -13.16, -6.6], ["Al", 6.6, -15.34, -4.39], ["Al", 8.71, -13.17, -4.39], ["Al", -2.26, -17.61, -6.55], ["Al", 4.47, -13.2, -4.33], ["Al", 6.65, -11.07, -4.4], ["Al", 6.57, -13.21, -2.28], ["Al", -0.02, -10.97, -6.57], ["Al", 2.17, -8.8, -6.57], ["Al", -2.24, -15.47, -4.43], ["Al", 2.25, -13.24, -2.16], ["Al", 2.24, -15.34, -0.01], ["Al", 4.38, -13.27, -0.04], ["Al", -4.36, -11.0, -6.58], ["Al", -2.2, -11.0, -4.45], ["Al", 2.19, -6.63, -4.44], ["Al", 0.09, -13.25, -0.02], ["Al", -2.22, -6.58, -4.47], ["Al", 0.04, -13.24, 4.42], ["Al", 2.18, -11.01, 4.44], ["Al", -6.65, -8.79, -2.12], ["Al", 0.03, -2.2, -2.16], ["Al", -6.67, -10.93, 0.0], ["Al", 2.25, -4.37, 2.19], ["Al", -8.76, -8.83, -0.02], ["Al", -6.64, -6.64, -0.06], ["Ta", 6.61, -13.17, -6.52], ["Ta", 2.23, -19.81, -4.42], ["Ta", 4.41, -17.61, -4.39], ["Ta", -0.03, -13.2, -8.8], ["Ta", 2.17, -10.98, -8.81], ["Ta", 4.42, -8.81, -8.78], ["Ta", -0.03, -15.43, -6.59], ["Ta", 2.2, -13.21, -6.61], ["Ta", 4.41, -11.01, -6.58], ["Ta", -0.01, -17.61, -4.4], ["Ta", 2.21, -15.39, -4.41], ["Ta", 0.0, -19.82, -2.21], ["Ta", 2.21, -17.61, -2.19], ["Ta", 4.4, -15.39, -2.21], ["Ta", -4.39, -13.2, -8.81], ["Ta", -2.2, -11.0, -8.79], ["Ta", -0.01, -8.8, -8.77], ["Ta", 2.18, -6.61, -8.83], ["Ta", -4.39, -15.44, -6.57], ["Ta", -2.21, -13.17, -6.58], ["Ta", 4.4, -6.6, -6.6], ["Ta", -0.01, -13.21, -4.41], ["Ta", 2.19, -11.05, -4.4], ["Ta", 4.39, -8.8, -4.41], ["Ta", -2.23, -17.61, -2.24], ["Ta", 0.0, -15.4, -2.21], ["Ta", 4.4, -11.07, -2.21], ["Ta", 0.02, -17.62, -0.02], ["Ta", 6.59, -11.04, -0.01], ["Ta", -2.23, -8.8, -6.61], ["Ta", 0.0, -6.57, -6.59], ["Ta", 2.18, -4.39, -6.6], ["Ta", -4.38, -13.18, -4.4], ["Ta", -0.01, -8.79, -4.42], ["Ta", -4.41, -15.4, -2.23], ["Ta", -2.21, -13.21, -2.21], ["Ta", 0.0, -11.03, -2.2], ["Ta", 2.21, -8.79, -2.21], ["Ta", 4.4, -6.58, -2.2], ["Ta", -2.22, -15.41, 0.01], ["Ta", 2.21, -11.05, -0.02], ["Ta", 4.41, -8.81, -0.01], ["Ta", -2.19, -17.61, 2.21], ["Ta", 0.01, -15.41, 2.19], ["Ta", 2.21, -13.22, 2.21], ["Ta", 4.39, -11.02, 2.21], ["Ta", -6.62, -11.0, -4.42], ["Ta", -4.41, -8.8, -4.41], ["Ta", -0.01, -4.41, -4.38], ["Ta", -4.41, -10.99, -2.2], ["Ta", -2.19, -8.81, -2.24], ["Ta", 0.0, -6.62, -2.22], ["Ta", 2.2, -4.38, -2.21], ["Ta", -4.43, -13.21, 0.0], ["Ta", -2.18, -11.02, 0.01], ["Ta", 0.0, -8.79, -0.01], ["Ta", 2.21, -6.59, 0.02], ["Ta", -4.41, -15.43, 2.22], ["Ta", -2.18, -13.22, 2.22], ["Ta", 0.02, -11.03, 2.2], ["Ta", 2.21, -8.83, 2.2], ["Ta", 4.38, -6.59, 2.21], ["Ta", -2.19, -15.43, 4.4], ["Ta", 4.39, -8.83, 4.44], ["Ta", -4.42, -6.62, -2.21], ["Ta", -2.18, -4.4, -2.2], ["Ta", -4.43, -8.8, -0.01], ["Ta", -2.19, -6.59, 0.02], ["Ta", 0.0, -4.38, -0.01], ["Ta", -4.44, -11.0, 2.2], ["Ta", -2.21, -8.81, 2.22], ["Ta", 0.03, -6.58, 2.2], ["Ta", -4.44, -13.19, 4.42], ["Ta", -2.17, -11.01, 4.41], ["Ta", 0.02, -8.78, 4.44], ["Ta", -4.41, -4.41, -0.03], ["Ta", -2.24, -2.21, -0.02], ["Ta", 0.0, -0.02, 0.0], ["Ta", -6.62, -8.82, 2.18]]}, "run_times": ["relaxations with the learned potential PET-MAD, and not DFT, 4 runs (208 atoms): 38 to 41 s each on 4 vCPUs (AMD EPYC).", "PBEsol relaxation, in VASP, 4 runs (208 atoms): 468 to 1,489 s each on 32 vCPUs (AMD EPYC).", "r²SCAN single point with optical matrix elements, in VASP, 6 runs (208 atoms): 1,004 to 1,639 s each on 32 vCPUs (AMD EPYC, Intel Xeon).", "PBEsol single point with optical matrix elements, in VASP, 6 runs (208 atoms): 798 to 1,141 s each on 32 vCPUs (AMD EPYC).", "LDA single point with optical matrix elements, in VASP, 6 runs (208 atoms): 606 to 1,087 s each on 32 vCPUs (AMD EPYC, Intel Xeon)."]}